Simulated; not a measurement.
{"formula": "C2H14F4O5SZr", "space_group": "P-1", "property": "relaxed structure and formation energy", "method": {"name": "r²SCAN+rVV10", "program": "dft", "known_error": "On molecular and organic crystals with hydrogen in our tests, none with a Hubbard U, it put 14 formation energies 0.1 eV per atom below their measured enthalpies, and made volumes 5% too small, on average. Its competing phases and elements may have used any of our builds. Put on one zero, their energies agreed within 0.13 meV per atom in nine of ten, but about one magnetic run in fifty ended in another state."}, "notes": ["The hull is built from a list of measured and predicted phases of these elements, in the same method. Most of those were relaxed by a learned potential and then loosely by DFT, which in a few left the potential's cell as it was.", "In our tests the cohesive energies of 22 transition metals missed by 0.4 eV per atom on average, and a compound carries its elements' errors in proportion.", "The formation energy leaves out zero-point energy, which matters with so much hydrogen.", "The cohesive energy is relative to free atoms, and not to free molecules.", "An organic compound can lie far above the hull and still keep, since its bonds change only over high barriers.", "The groups are judged by their atoms' distances, and leave out bonds to metals.", "A label such as H1 counts that element's sites, in the structure's order.", "Our list of phases has no other structure of this formula, so none was compared.", "In a crystal of molecules, the gap in r²SCAN+rVV10 was typically 35 to 45% narrower than by G₀W₀ in our tests."], "values": {"formation_energy_eV_per_atom": -1.351, "energy_above_hull_meV_per_atom": 53, "cohesive_energy_eV_per_atom": 4.13, "band_gap_eV": 5.2, "gap_is_direct": false, "least_direct_gap_eV": 5.22, "density_g_per_cm3": 2.14, "volume_Å3_per_atom": 9.13, "magnetic_order": "none", "covalent_groups_of_non_metals_per_formula_unit": {"H2O": 4, "C2H6OS": 1}, "dimensions_of_bonding": 0, "is_polar": false, "nearest_neighbours_Å": {"H–O": 0.97, "H–C": 1.09, "O–S": 1.55, "H–F": 1.6, "Zr–F": 2.0}, "neighbours": {"Zr": "4 F at 2.00 to 2.07 Å and 3 O (1 at 2.17 and 2 at 2.21 Å) [ZrF₄O₃ pentagonal bipyramid]", "H1, H7, H10 and H12": "1 O at 0.97 to 0.98 Å, facing 1 F at 1.60 to 1.75 Å (O–H···F 167 to 175°)", "H2, H3, H5, H6, H8 and H9": "1 C at 1.09 Å", "H4 and H14": "1 O at 0.99 to 1.00 Å, facing 1 O at 1.60 to 1.69 Å (O–H···O 161 to 174°)", "H11": "1 O at 0.98 Å, facing 1 O at 1.80 Å (O–H···O 177°)", "H13": "1 O at 0.97 Å, facing 1 F at 1.80 Å (O–H···F 163°)", "C1 and C2": "3 H at 1.09 Å and 1 S at 1.78 Å", "O1": "1 S at 1.55 Å and 1 Zr at 2.17 Å (S–O–Zr 128°)", "O2 and O5": "2 H at 0.98 to 1.00 Å (107 to 110° apart) and 1 Zr at 2.21 Å", "O3 and O4": "2 H at 0.97 to 0.98 Å (107° apart)", "S": "1 O at 1.55 Å and 2 C at 1.78 Å", "F1, F2, F3 and F4": "1 H at 1.60 to 1.75 Å (bonded to another atom) and 1 Zr at 2.00 to 2.07 Å"}, "lowest_mixture_of_other_formulas": [{"formula": "ZrF4·3H2O", "space_group": "P-1", "share_of_atoms": 0.518, "formation_energy_eV_per_atom": -2.16, "structure_is_from": "the Materials Project"}, {"formula": "H2O", "space_group": "R-3", "share_of_atoms": 0.222, "formation_energy_eV_per_atom": -1.067, "structure_is_from": "the Materials Project"}, {"formula": "CH4", "space_group": "I-43m", "share_of_atoms": 0.185, "formation_energy_eV_per_atom": -0.258, "structure_is_from": "the Materials Project"}, {"formula": "C", "share_of_atoms": 0.037}, {"formula": "S", "share_of_atoms": 0.037}], "energy_above_that_mixture_meV_per_atom": 53}, "measured": ["The calculation began from the structure of COD 2001709 (Gao et al., Acta Crystallographica C, 1993, doi:10.1107/S0108270192012472).", "Measured: volume 9.93 Å³/atom (293 K, diffraction)."], "structure": {"cell": {"a": 7.163, "b": 8.175, "c": 9.142, "alpha": 97.48, "beta": 97.87, "gamma": 108.8}, "sites": [["Zr", "2i", 0.1769, 0.3176, 0.2369], ["H", "2i", 0.1246, 0.9204, 1.0002], ["H", "2i", 0.1794, 0.8278, 0.2208], ["H", "2i", 0.1901, 0.2799, 0.8241], ["H", "2i", 0.218, 0.7741, 0.9548], ["H", "2i", 0.1857, 0.9343, 0.4065], ["H", "2i", 0.2055, 0.1946, 0.6354], ["H", "2i", 0.2449, 0.9223, 0.7027], ["H", "2i", 0.3435, 0.4198, 0.7188], ["H", "2i", 0.3398, 0.8033, 0.3792], ["H", "2i", 0.4219, 0.6573, 0.0505], ["H", "2i", 0.4432, 0.0531, 0.8087], ["H", "2i", 0.4663, 0.6447, 0.5652], ["H", "2i", 0.447, 0.2051, 0.0326], ["H", "2i", 0.5059, 0.1813, 0.3135], ["C", "2i", 0.2069, 0.3088, 0.7124], ["C", "2i", 0.1977, 0.8189, 0.3394], ["O", "2i", 0.0113, 0.5203, 0.7617], ["O", "2i", 0.0914, 0.8001, 0.9447], ["O", "2i", 0.3909, 0.9631, 0.717], ["O", "2i", 0.4483, 0.7757, 0.0275], ["O", "2i", 0.4471, 0.2733, 0.3445], ["S", "2i", -0.0006, 0.6316, 0.3633], ["F", "2i", 0.0161, 0.1482, 0.353], ["F", "2i", 0.2172, 0.1144, 0.0989], ["F", "2i", 0.309, 0.5063, 0.4239], ["F", "2i", 0.3393, 0.4661, 0.1093]], "relaxed_in": "r²SCAN+rVV10", "before_relaxation": {"source": "a measured one from the Crystallography Open Database", "space_group": "P-1", "cell": {"a": 7.357, "b": 8.318, "c": 9.627, "alpha": 99.95, "beta": 98.76, "gamma": 108.61}, "sites": [["Zr", "2i", 0.1786, 0.316, 0.2383], ["H", "2i", 0.107, 0.877, 0.994], ["H", "2i", 0.171, 0.821, 0.25], ["H", "2i", 0.173, 0.29, 0.809], ["H", "2i", 0.18, 0.768, 0.959], ["H", "2i", 0.191, 0.928, 0.405], ["H", "2i", 0.2, 0.215, 0.639], ["H", "2i", 0.278, 0.923, 0.719], ["H", "2i", 0.312, 0.4, 0.698], ["H", "2i", 0.323, 0.803, 0.365], ["H", "2i", 0.408, 0.671, 0.046], ["H", "2i", 0.423, 0.037, 0.817], ["H", "2i", 0.488, 0.665, 0.573], ["H", "2i", 0.49, 0.252, 0.039], ["H", "2i", 0.498, 0.204, 0.313], ["C", "2i", 0.1967, 0.3153, 0.7116], ["C", "2i", 0.1989, 0.8178, 0.3438], ["O", "2i", 0.0011, 0.5202, 0.7603], ["O", "2i", 0.0843, 0.7977, 0.9437], ["O", "2i", 0.3918, 0.9581, 0.7272], ["O", "2i", 0.4364, 0.7549, 0.0259], ["O", "2i", 0.4432, 0.2741, 0.3454], ["S", "2i", 0.0084, 0.6317, 0.3606], ["F", "2i", 0.0173, 0.1594, 0.3434], ["F", "2i", 0.2112, 0.1113, 0.1075], ["F", "2i", 0.3097, 0.5055, 0.422], ["F", "2i", 0.3377, 0.4591, 0.1237]]}}, "notes_on_the_results": {"notes": ["DFT reaches this structure both by itself and after a learned potential has taken the relaxation's first steps. No distortion of lower symmetry was looked for, except any that an order of spins or orbitals brings, so the crystal may be unstable against one.", "Its volume ends 8% smaller than in the measured structure from which it began. The calculation leaves out thermal and zero-point expansion.", "The strongest bonds, judged by their lengths, form separate ZrH₁₀C₂O₃SF₄ and H₂O groups, and the shortest contact between those is H–O at 1.60 Å. Between atoms other than H it is O–F at 2.57 Å.", "The formation energy is relative to ω-Zr (lower in r²SCAN+rVV10 than its usual form), H₂ molecules, graphite, O₂ molecules, orthorhombic S₈ and F₂ molecules.", "The relaxed crystal is itself among the listed phases, and the Materials Project or the COD lists a sample in its space group.", "No moments survive from a start with parallel spins.", "The band gap is indirect, from the zone-boundary point k = (0.5, 0, −0.5) to a point near k = (0.13, 0.2, 0.38). The least direct gap lies at a point near k = (0.2, 0.09, 0.42). Here k is in the reciprocal axes of the conventional cell."]}, "run_times": {"relaxation_and_ground_state": ["The learned potential PET-MAD, first guess at the structure, which DFT may not use (54 atoms): 49 s on 4 vCPUs (AMD EPYC).", "r²SCAN+rVV10 single point, 2 runs (54 atoms, spin-polarised): 12 s (18 k-points) and 14 s (24 k-points) on 16 vCPUs (AMD EPYC).", "r²SCAN+rVV10 relaxation, 4 runs (54 atoms): from 10 s (18 k-points, 2 steps) to 38 s (24 k-points, 13 steps) on 16 vCPUs, summing to 1.8 min.", "r²SCAN+rVV10 single point with band energies, 2 runs (54 atoms, 24 k-points): 12 s (bands at 31 k-points) and 19 s (bands at 94 k-points) on 16 vCPUs (AMD EPYC).", "Together these used 48 vCPU-minutes."]}}